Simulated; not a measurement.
{"molecule": "ReO2(NH2)", "what": "How amidodioxorhenium ionises, takes up an electron and breaks into ions, in the gas", "formula": "H2NO2Re", "ligands": {"NH2": "amido"}, "about": "Each species is calculated as one molecule in vacuum, in its lowest form found. Molecules are chosen to fill series, and some have never been made.", "series": ["The ions of MO2(NH2), in the gas", "The ions of ReO2X, in the gas", "The ions of ReOₙ(NH2), in the gas", "Ions by the loss of O from MO2(NH2), in the gas", "Ions by the loss of O from ReO2X, in the gas", "Ions by the loss of O from ReOₙ(NH2), in the gas", "Ions by the loss of NH2 from MO2(NH2), in the gas", "Ions by the loss of X from ReO2X, in the gas", "Ions by the loss of NH2 from ReOₙ(NH2), in the gas"], "method": {"program": "PySCF 2.15.1, with density fitting. Our own code converges most of its orbitals, by direct minimisation, moves the atoms, and does some of its sums in a faster order.", "structures": "Relaxed in ωB97X-D3(BJ) and def2-TZVP (def2-SVP on C and H past 12 atoms), with core potentials beyond Kr, and with diffuse s and p functions for an anion. Differences of its forces gave the harmonic vibrations. Hirshfeld's charges and spins rest on spherical, spin-restricted Hartree–Fock atoms in their ground configurations, with fractional fillings.", "search": "A neutral's shapes, conformers and spins were searched with the learned potential OrbMol-v2, and then with DFT. Each ion was relaxed in its likely spins, first in def2-SVP, from the neutral's structure, from forms that the potential proposed and, with up to 8 atoms, from stretched and bent ones. It's the lowest form that any start reached, even if its bonds changed. Other isomers weren't searched for, and may lie lower.", "energies": "Differences of single points on those structures, with all electrons and scalar relativity (X2C), in x2c-TZVPPall with diffuse s, p and d functions (on H, x2c-TZVPall with a diffuse s). Each electronic state is the lowest found in ωB97X-D3(BJ), and the other methods start from it. Open shells are unrestricted, and so is a singlet where that was found to lower it. The main method is ωB97M-V, whose VV10 term is added after convergence, and B2GP-PLYP is a double hybrid. Each species has the spin that is lowest in ωB97M-V, unless all three other functionals put another lower. PBE0, and r²SCAN more so, tend to spread a hole or an extra electron too widely, which makes such ions too stable. An anion counts only if it holds its electron, in ωB97M-V and at its own structure, since the energy of one that doesn't depends on the basis.", "CCSD(T)": "On BHandHLYP's determinant of the same state, in x2c-QZVPPall with diffuse s to f functions (on H, x2c-TZVPPall with diffuse s and p). The empty orbitals are cut to the natural ones with fillings over about 10⁻⁴, and MP2 adds the rest. The valence is correlated, with the outer core of groups 1 to 12 and the filled d shell of groups 13 and 14. It isn't extrapolated to a complete basis.", "shared_terms": "Every method's value includes the same spin–orbit shift, from two-component X2C with Boettger's screening, in a split-valence basis, with 30% exact and 70% non-collinear Slater exchange, whose spin part is scaled where a transition metal's spin would otherwise change. In tests that scaling itself lowered a state by up to 0.14 eV (2% of an ionisation energy), and which states had it isn't recorded. The shift can also miss much of a degenerate level's lowering, which matters most in small radicals of heavy metals. Adiabatic values and thresholds are for 0 K, with the same unscaled zero-point energies. Vertical ones have none. An affinity is positive where the anion lies below the neutral.", "neutrals_whose_search_was_refined_in_PBE0-D3(BJ)_in_dft": ["NH2"]}, "checks_against_measurements": ["On 24 measured vertical ionisation energies of transition metals' compounds (d⁰ and d¹⁰ halides and oxides, metallocenes and two carbonyls), ωB97M-V is off by a mean of 0.22 eV (2.3%), which passes the limit of 5% that was set beforehand, as do its trends. It had no case like this one, so this counts as unchecked.", "On 23 measured adiabatic ionisation energies of transition metals' compounds (small oxides, carbonyls, Cp compounds and three monofluorides), ωB97M-V is off by a mean of 0.22 eV (2.9%), which passes the limit of 5% that was set beforehand, as do its trends. It had no case like this one, so this counts as unchecked.", "On 36 measured adiabatic electron affinities of transition metals' compounds (mostly oxides and carbonyls, with only two halides), ωB97M-V is off by a mean of 0.20 eV (9.8%), which passes the limit of 12% that was set beforehand, as do its trends. It had no case like this one, so this counts as unchecked.", "On 14 measured vertical detachment energies (two thirds of them of metal halides' closed-shell anions), ωB97M-V is off by a mean of 0.13 eV (2.7%), but that is too few to judge. It gave no value for 1 more. Its mean signed error is -2.0%, and its largest is 0.22 eV. Its differences between related molecules are 17% off, and 5 of the 5 that are clearly not zero have the right sign. The other methods' mean errors are PBE0-D3(BJ) 11.1% on 14, r²SCAN-D4 15.0% on 14, B2GP-PLYP-D3(BJ) 5.4% on 14, CCSD(T) 1.2% on 14.", "On 16 measured thresholds of dissociative ionisation (of halomethanes, three hydrides and three carbonyls), ωB97M-V is off by a mean of 0.25 eV (2.1%), which passes the limit of 3% that was set beforehand, as do its trends. It had no case like this one, so this counts as unchecked.", "Vertical affinities and the other thresholds have no check of their own."], "check_of_the_search": "120 of these molecules, of up to 25 atoms, were drawn at random and calculated again from other starts, with twice the search. Of 63 main-group ones, 59 kept their ionisation energies and adiabatic affinity within 0.05 eV (about 0.5% of an ionisation energy), and in 1 a value changed by over 0.2 eV or only one search found the ion. Of 57 with a transition metal, 54 kept their ionisation energies and adiabatic affinity within 0.05 eV (about 0.5% of an ionisation energy), and in none a value changed by over 0.2 eV or only one search found the ion.", "check_in_a_second_code": "Psi4 1.11 repeated ωB97M-V's single points for 56 small molecules drawn at random, from its own first guess and with no search for the electronic state. Of 99 adiabatic ionisation energies and affinities, 88 agree within 0.02 eV (about 0.2% of an ionisation energy, or 1% of an affinity), and 9 differ by over 0.1 eV. In 8 of those Psi4's total energies are the higher, as they would be if it stopped in a higher state. The median difference is 0.3 meV. ", "doubts": ["Some of these results are doubtful; see the notes after them."], "ionisation": {"vertical_ionisation_energy": {"eV": {"ωB97M-V": 9.19, "PBE0-D3(BJ)": 9.0, "r²SCAN-D4": 8.84, "B2GP-PLYP-D3(BJ)": 9.01, "CCSD(T)": 8.99}, "agreement": "They agree on its sign, and span 0.35 eV (4% of ωB97M-V's).", "of_which_eV": {"spin–orbit": 0.07}}, "adiabatic_ionisation_energy": {"eV": {"ωB97M-V": 9.08, "PBE0-D3(BJ)": 8.88, "r²SCAN-D4": 8.74, "B2GP-PLYP-D3(BJ)": 8.85, "CCSD(T)": 8.95}, "agreement": "They agree on its sign, and span 0.34 eV (4% of ωB97M-V's).", "of_which_eV": {"zero-point": 0.01, "spin–orbit": 0.04}}, "the_ion's_relaxation_from_the_neutral's_structure_in_ωB97M-V_eV": -0.09, "the_orbital_that_is_emptied_in_ωB97M-V": {"percent_on": {"Re 5d": 64, "Re 6s": 28, "O 2p": 7}, "rms_radius_Å": 1.4, "without_that_electron_it_is_a": "doublet"}}, "attachment": {"vertical_electron_affinity": {"eV": {"ωB97M-V": 0.88, "PBE0-D3(BJ)": 0.83, "r²SCAN-D4": 0.7, "B2GP-PLYP-D3(BJ)": 0.64, "CCSD(T)": 0.72}, "agreement": "They agree on its sign, and span 0.24 eV (27% of ωB97M-V's).", "of_which_eV": {"spin–orbit": -0.02}}, "adiabatic_electron_affinity": {"eV": {"ωB97M-V": 1.62, "PBE0-D3(BJ)": 1.54, "r²SCAN-D4": 1.45, "B2GP-PLYP-D3(BJ)": 1.41, "CCSD(T)": 1.52}, "agreement": "They agree on its sign, and span 0.21 eV (13% of ωB97M-V's).", "of_which_eV": {"zero-point": 0.07, "spin–orbit": -0.03}}, "anion's_vertical_detachment_energy": {"eV": {"ωB97M-V": 2.36, "PBE0-D3(BJ)": 2.26, "r²SCAN-D4": 2.09, "B2GP-PLYP-D3(BJ)": 2.19, "CCSD(T)": 2.26}, "agreement": "They agree on its sign, and span 0.27 eV (11% of ωB97M-V's).", "of_which_eV": {"spin–orbit": -0.16}}, "the_ion's_relaxation_from_the_neutral's_structure_in_ωB97M-V_eV": -0.68, "the_extra_electron's_orbital_in_the_relaxed_anion_in_ωB97M-V": {"percent_on": {"Re 5d": 71, "O 2p": 16, "Re 6s": 6, "beyond the free atoms' filled and partly filled shells": 4}, "rms_radius_Å": 1.4, "note": "One of the two states is a broken-symmetry singlet, which can make this orbital too local.", "without_that_electron_it_is_a": "singlet"}}, "breaking": {"a_threshold_is": "The least energy that an electron has to bring, for two parts at rest in their lowest forms. An ion can appear later than that, since no barrier or rate of breaking is calculated, and attachment happens only at the molecule's resonances, which aren't calculated either. A negative threshold means that the step gives out energy. To break a bond into neutrals or an ion pair, an electron usually has to excite the molecule first, which can take several eV more than the energy given. Only the breaks that are listed were calculated, and another, such as one within a ligand or the loss of H2 or HX, may need less.", "breaks": [{"parts": [{"species": "ReO(NH2)", "name": "amidooxorhenium", "spins": {"ReO(NH2)": "triplet", "ReO(NH2)⁺": "quartet", "ReO(NH2)⁻": "doublet"}, "in_ωB97M-V_eV": {"adiabatic ionisation energy": 8.08, "adiabatic electron affinity": 1.4}}, {"species": "O", "name": "oxygen atom", "spins": {"O": "triplet", "O⁺": "quartet", "O⁻": "doublet"}, "in_ωB97M-V_eV": {"adiabatic ionisation energy": 13.79, "adiabatic electron affinity": 1.47}}], "thresholds": [{"bond dissociation energy at 0 K": "ReO2(NH2) → ReO(NH2) + O", "eV": {"ωB97M-V": 7.05, "PBE0-D3(BJ)": 7.09, "r²SCAN-D4": 7.47, "B2GP-PLYP-D3(BJ)": 7.45, "CCSD(T)": 7.29}, "agreement": "They agree on its sign, and span 0.42 eV (6% of ωB97M-V's).", "of_which_eV": {"zero-point": -0.13, "spin–orbit": -0.06}}, {"dissociative ionisation": "e⁻ + ReO2(NH2) → ReO(NH2)⁺ + O + 2 e⁻", "eV": {"ωB97M-V": 15.13, "PBE0-D3(BJ)": 14.94, "r²SCAN-D4": 15.26, "B2GP-PLYP-D3(BJ)": 15.34, "CCSD(T)": 15.22}, "agreement": "They agree on its sign, and span 0.40 eV (3% of ωB97M-V's).", "of_which_eV": {"zero-point": -0.1, "spin–orbit": 0.02}, "dissociation_energy_of_ReO2(NH2)⁺_into_these_in_ωB97M-V_eV": 6.05}, {"dissociative ionisation": "e⁻ + ReO2(NH2) → ReO(NH2) + O⁺ + 2 e⁻", "eV": {"ωB97M-V": 20.84, "PBE0-D3(BJ)": 20.92, "r²SCAN-D4": 21.16, "B2GP-PLYP-D3(BJ)": 21.1, "CCSD(T)": 20.79}, "agreement": "They agree on its sign, and span 0.37 eV (2% of ωB97M-V's).", "of_which_eV": {"zero-point": -0.13, "spin–orbit": -0.06}, "dissociation_energy_of_ReO2(NH2)⁺_into_these_in_ωB97M-V_eV": 11.76}, {"dissociative attachment": "e⁻ + ReO2(NH2) → ReO(NH2)⁻ + O", "eV": {"ωB97M-V": 5.65, "PBE0-D3(BJ)": 5.76, "r²SCAN-D4": 6.17, "B2GP-PLYP-D3(BJ)": 6.02, "CCSD(T)": 5.78}, "agreement": "They agree on its sign, and span 0.52 eV (9% of ωB97M-V's).", "of_which_eV": {"zero-point": -0.17, "spin–orbit": -0.18}, "dissociation_energy_of_ReO2(NH2)⁻_into_these_in_ωB97M-V_eV": 7.27}, {"dissociative attachment": "e⁻ + ReO2(NH2) → ReO(NH2) + O⁻", "eV": {"ωB97M-V": 5.58, "PBE0-D3(BJ)": 5.73, "r²SCAN-D4": 5.98, "B2GP-PLYP-D3(BJ)": 6.08, "CCSD(T)": 5.9}, "agreement": "They agree on its sign, and span 0.50 eV (9% of ωB97M-V's).", "of_which_eV": {"zero-point": -0.13, "spin–orbit": -0.06}, "dissociation_energy_of_ReO2(NH2)⁻_into_these_in_ωB97M-V_eV": 7.2}, {"ion pair": "e⁻ + ReO2(NH2) → ReO(NH2)⁺ + O⁻ + e⁻", "eV": {"ωB97M-V": 13.66, "PBE0-D3(BJ)": 13.57, "r²SCAN-D4": 13.77, "B2GP-PLYP-D3(BJ)": 13.97, "CCSD(T)": 13.82}, "agreement": "They agree on its sign, and span 0.40 eV (3% of ωB97M-V's).", "of_which_eV": {"zero-point": -0.1, "spin–orbit": 0.02}}]}, {"parts": [{"species": "ReO2", "name": "rhenium dioxide", "spins": {"ReO2": "quartet", "ReO2⁺": "triplet", "ReO2⁻": "triplet"}, "in_ωB97M-V_eV": {"adiabatic ionisation energy": 9.34, "adiabatic electron affinity": 2.61}}, {"species": "NH2", "name": "amino radical", "spins": {"NH2": "doublet", "NH2⁺": "triplet", "NH2⁻": "singlet"}, "in_ωB97M-V_eV": {"adiabatic ionisation energy": 11.11, "adiabatic electron affinity": 0.67}}], "thresholds": [{"bond dissociation energy at 0 K": "ReO2(NH2) → ReO2 + NH2", "eV": {"ωB97M-V": 4.72, "PBE0-D3(BJ)": 4.56, "r²SCAN-D4": 4.58, "B2GP-PLYP-D3(BJ)": 4.82, "CCSD(T)": 4.68}, "agreement": "They agree on its sign, and span 0.26 eV (6% of ωB97M-V's).", "of_which_eV": {"zero-point": -0.21, "spin–orbit": 0.02}}, {"dissociative ionisation": "e⁻ + ReO2(NH2) → ReO2⁺ + NH2 + 2 e⁻", "eV": {"ωB97M-V": 14.06, "PBE0-D3(BJ)": 13.86, "r²SCAN-D4": 13.76, "B2GP-PLYP-D3(BJ)": 13.78, "CCSD(T)": 13.86}, "agreement": "They agree on its sign, and span 0.30 eV (2% of ωB97M-V's).", "of_which_eV": {"zero-point": -0.2, "spin–orbit": -0.02}, "dissociation_energy_of_ReO2(NH2)⁺_into_these_in_ωB97M-V_eV": 4.98}, {"dissociative ionisation": "e⁻ + ReO2(NH2) → ReO2 + NH2⁺ + 2 e⁻", "eV": {"ωB97M-V": 15.83, "PBE0-D3(BJ)": 15.65, "r²SCAN-D4": 15.66, "B2GP-PLYP-D3(BJ)": 15.9, "CCSD(T)": 15.8}, "agreement": "They agree on its sign, and span 0.25 eV (2% of ωB97M-V's).", "of_which_eV": {"zero-point": -0.27, "spin–orbit": 0.02}, "dissociation_energy_of_ReO2(NH2)⁺_into_these_in_ωB97M-V_eV": 6.75}, {"dissociative attachment": "e⁻ + ReO2(NH2) → ReO2⁻ + NH2", "eV": {"ωB97M-V": 2.11, "PBE0-D3(BJ)": 2.2, "r²SCAN-D4": 2.3, "B2GP-PLYP-D3(BJ)": 2.38, "CCSD(T)": 2.21}, "agreement": "They agree on its sign, and span 0.27 eV (13% of ωB97M-V's).", "of_which_eV": {"zero-point": -0.22, "spin–orbit": -0.02}, "dissociation_energy_of_ReO2(NH2)⁻_into_these_in_ωB97M-V_eV": 3.73}, {"dissociative attachment": "e⁻ + ReO2(NH2) → ReO2 + NH2⁻", "eV": {"ωB97M-V": 4.05, "PBE0-D3(BJ)": 4.02, "r²SCAN-D4": 4.05, "B2GP-PLYP-D3(BJ)": 4.17, "CCSD(T)": 3.95}, "agreement": "They agree on its sign, and span 0.22 eV (5% of ωB97M-V's).", "of_which_eV": {"zero-point": -0.22, "spin–orbit": 0.02}, "dissociation_energy_of_ReO2(NH2)⁻_into_these_in_ωB97M-V_eV": 5.67}, {"ion pair": "e⁻ + ReO2(NH2) → ReO2⁻ + NH2⁺ + e⁻", "eV": {"ωB97M-V": 13.22, "PBE0-D3(BJ)": 13.3, "r²SCAN-D4": 13.39, "B2GP-PLYP-D3(BJ)": 13.46, "CCSD(T)": 13.33}, "agreement": "They agree on its sign, and span 0.24 eV (2% of ωB97M-V's).", "of_which_eV": {"zero-point": -0.28, "spin–orbit": -0.02}}]}], "notes": ["In ωB97M-V the lowest dissociative ionisation here is e⁻ + ReO2(NH2) → ReO2⁺ + NH2 + 2 e⁻, at 14.06 eV. It's the lowest in the other methods too.", "In ωB97M-V the lowest dissociative attachment here is e⁻ + ReO2(NH2) → ReO2⁻ + NH2, at 2.11 eV. It's the lowest in the other methods too."]}, "structures": [{"species": "ReO2(NH2)", "spin": "singlet", "spins_relaxed": ["singlet", "triplet"], "starts_relaxed": {"by the learned potential": 50, "by DFT": 10}, "in_ωB97X-D3(BJ)": {"parts": [{"part": "Re", "count": 1, "Hirshfeld_charge_e": 0.55}, {"part": "O", "count": 2, "distances_Å": {"Re–O": 1.684}, "Hirshfeld_charge_e": -0.3}, {"part": "NH2", "count": 1, "distances_Å": {"Re–N": 1.893}, "Hirshfeld_charge_e": 0.05}], "angles_degrees": {"N–Re–O": [121], "O–Re–O": [119]}, "zero_point_energy_eV": 0.877, "harmonic_wavenumbers_cm⁻¹": "155 213 310 487 633 636 764 1038 1103 1560 3575 3670", "atoms_Å": "Re 0.000 0.000 0.000; O -1.249 0.962 -0.592; O -0.125 -0.608 1.565; N 1.512 -0.390 -1.071; H 1.644 -0.055 -2.016; H 2.291 -0.961 -0.771"}}, {"species": "ReO2(NH2)⁺", "spin": "doublet", "⟨S²⟩_in_ωB97M-V": 0.76, "starts_relaxed": {"by the learned potential": 22, "by DFT": 7}, "in_ωB97X-D3(BJ)": {"parts": [{"part": "Re", "count": 1, "Hirshfeld_charge_e": 1.06, "Hirshfeld_spin": 0.93}, {"part": "O", "count": 2, "distances_Å": {"Re–O": 1.663}, "Hirshfeld_charge_e": -0.15, "Hirshfeld_spin": 0.03}, {"part": "NH2", "count": 1, "distances_Å": {"Re–N": 1.866}, "Hirshfeld_charge_e": 0.25, "Hirshfeld_spin": 0.01}], "angles_degrees": {"N–Re–O": [117], "O–Re–O": [116]}, "zero_point_energy_eV": 0.89, "harmonic_wavenumbers_cm⁻¹": "132 230 326 515 726 785 818 1087 1138 1563 3476 3564", "atoms_Å": "Re 0.000 0.000 0.000; O -1.489 0.402 -0.622; O -0.016 -0.864 1.421; N 1.348 -0.404 -1.226; H 1.270 -0.239 -2.230; H 2.152 -0.995 -1.011"}}, {"species": "ReO2(NH2)⁻", "spin": "doublet", "⟨S²⟩_in_ωB97M-V": 0.75, "spins_relaxed": ["doublet", "quartet"], "starts_relaxed": {"by the learned potential": 26, "by DFT": 8}, "in_ωB97X-D3(BJ)": {"parts": [{"part": "Re", "count": 1, "Hirshfeld_charge_e": 0.18, "Hirshfeld_spin": 0.84}, {"part": "O", "count": 2, "distances_Å": {"Re–O": 1.724}, "Hirshfeld_charge_e": -0.46, "Hirshfeld_spin": 0.04}, {"part": "NH2", "count": 1, "distances_Å": {"Re–N": 1.971}, "Hirshfeld_charge_e": -0.25, "Hirshfeld_spin": 0.08}], "angles_degrees": {"N–Re–O": [118], "O–Re–O": [124]}, "zero_point_energy_eV": 0.811, "harmonic_wavenumbers_cm⁻¹": "114 151 224 293 296 642 644 924 1006 1539 3577 3664", "atoms_Å": "Re 0.000 0.000 0.000; O -0.906 1.459 -0.155; O -0.280 -1.189 1.216; N 1.452 -0.326 -1.293; H 1.329 -0.812 -2.168; H 2.407 -0.033 -1.156"}}], "notes_on_the_results": {"doubts": ["CCSD(T) is unsure, since its triples move it by 0.64 eV for e⁻ + ReO2(NH2) → ReO(NH2) + O⁺ + 2 e⁻ (and over 0.6 eV for 1 more threshold).", "The quartet of ReO(NH2)⁻ lies too close to its doublet to be sure of its spin.", "The singlet of ReO2⁺ lies too close to its triplet to be sure of its spin.", "In ωB97M-V, ReO2(NH2) at the anion's structure is a mixture of spins (⟨S²⟩ is 0.58, against 0.00 for a pure singlet), and no energy is corrected for that."]}, "run_times": ["search over shapes, conformers and spins, with the learned potential OrbMol-v2, 3 runs (3 to 6 atoms): 13 to 33 s each on 4 vCPUs (AMD EPYC).", "ωB97X-D3(BJ) relaxations of a neutral species, with its vibrations, and its single points in four functionals and with spin–orbit coupling, and its ions at that structure, its Hartree–Fock orbitals and its dipole in small fields, in PySCF, 5 runs (1 to 6 atoms): 36 to 1,192 s each on 4 vCPUs (AMD EPYC).", "CCSD(T) in a quadruple-zeta basis, in PySCF, 6 runs (6 atoms): 126 to 719 s each on 16 vCPUs (AMD EPYC).", "search over the ions' shapes, conformers and spins, with the learned potential OrbMol-v2, 4 runs (3 to 6 atoms): 16 to 33 s each on 4 vCPUs (AMD EPYC).", "ωB97X-D3(BJ) relaxations of a cation, with its vibrations, and its single points in four functionals and with spin–orbit coupling, in PySCF, 5 runs (1 to 6 atoms): 7 to 508 s each on 4 vCPUs (AMD EPYC, Intel Xeon).", "ωB97X-D3(BJ) relaxations of an anion, with its vibrations, and its single points in four functionals and with spin–orbit coupling, in PySCF, 5 runs (1 to 6 atoms): 10 to 924 s each on 4 vCPUs (AMD EPYC, Intel Xeon).", "CCSD(T) in a quadruple-zeta basis, in PySCF, 12 runs (3 to 5 atoms): 143 to 506 s each on 8 vCPUs (AMD EPYC, Intel Xeon).", "CCSD(T) in a quadruple-zeta basis, in PySCF, 6 runs (1 to 3 atoms): 5 to 10 s each on 4 vCPUs (AMD EPYC).", "a repeat of two charges' ωB97M-V single points, for the orbital between them, in PySCF (6 atoms): 98 s on 4 vCPUs (AMD EPYC)."]}